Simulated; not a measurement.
{"material": "ZrO2 with Ca on 3.12% of the cation sites and compensating vacancies on 1.56% of the O sites, as a (111) film at -1% biaxial strain", "series": ["Fluorite oxides with 1 Ca on cation sites and 1 anion vacancy, in a cell of 32 formula units, as a (111) film at -1% strain: the host changes", "ZrO2 with 1 X on cation sites and 1 anion vacancy, in a cell of 32 formula units, as a (111) film at -1% strain: the element X changes", "ZrO2 with 1 Ca on cation sites and 1 anion vacancy, in a cell of 32 formula units, as a (111) film: the strain changes"], "method": "Plane-wave PAW DFT in our DFT code, with static nuclei, in a neutral periodic cell of 32 formula units, Zr31CaO63. Structures were searched with the learned potential PET-MAD, which also proposed the steps, and relaxed on r²SCAN+rVV10's forces at the k-point (¼, ¼, ¼). Values in r²SCAN, PBEsol and LDA are each relaxed again in that functional, on its own lattice, and HSE06's are single points on the r²SCAN+rVV10 structures. Energies, gaps and charges are taken on four k-points that include Γ, after a search for lower electronic states, which also tries spin in the main method, and in the others if the gap is narrow. A gap is between the last filled and the first empty level there, a defect's included. The smooth cutoff is centred at 570 eV, or 510 eV in HSE06. The film is a bulk cell with no surfaces, whose plane is held at this strain from the same composition's stress-free polar phase (positive is tensile). It can stretch and shear out of that plane. The polar phase's long axis is a, its polar and spacer layers alternate along b, and its polar axis is c. Space groups are those of the pure oxides. The starting state was tested for a plateau by relaxing its atoms further, towards 0.001 eV/Å, and then its cell if they moved, and any fall of over 0.5 meV per formula unit was kept. The reversed states and any minimum on a route weren't tested so. The cations are in one fixed quasi-random arrangement. Coordinations are Hoppe's effective ones, with their weighted bond lengths. The dopants' and vacancies' sites aren't searched again in the reversed state, so it can differ in energy. Uniform reversal is a climbing elastic band on which the rows of anions along c are held in step, as is the ions' net shift along a and b. The atoms are otherwise free. A barrier is its top over the starting state. That top wasn't tested for a second unstable direction, so a lower way may lie beside it. The polarisation is half the charge that a reversal moves along c, by Berry phases. Those phases, and the images' and the reversed state's energies, are at (¼, ¼, ¼). The steepest slope is the field along c at which the band's own path would run downhill throughout. Nothing is relaxed in a field, so it only estimates the intrinsic coercive field. Real films switch by nuclei and moving walls, at lower fields. The free path holds no atoms, and its barrier depends on the cell's size. It was searched with PET-MAD, on which its way between the saddles rests. The other methods have only the saddle that is highest in the main one.", "known_errors": ["The checks against measurements give mean differences, for r²SCAN+rVV10 unless another method is named. Our marks were set beforehand. A value's is in brackets, and changes between compositions or stresses have to be within 50% of their size, with 80% going the right way.", "The polarisation by the tetragonal route, against spontaneous ones inferred from Y-doped HfO2 films: 12% off on 3 values (mark 20%). This met our marks.", "That polarisation, against √3 times the remanent one of (111) HfO2 films with Ce, Y or Zr: 2.1 times as large on 5 values (mark 20%); the changes are 46% off; 2 of 2 go the right way. This missed our marks. A remanent value counts only the part of a film that is polar and switches.", "The steepest slope of a uniform reversal's energy against its polarisation, on the route where it's least, against the coercive fields along c of (111) HfO2 films with Ce, Y or Zr: 7.7 times as large on 5 values (mark 50%). This missed our marks. Films switch by nuclei and moving walls.", "Barriers have no measured values. Other dopants weren't checked, nor the effects of vacancies or strain.", "VASP's r²SCAN+rVV10 differs by 4% on 22 barriers (of 74 meV per formula unit on average).", "In undoped crystals, on 24 barriers (of 106 meV per formula unit on average), the differences from the RPA are 5% for r²SCAN+rVV10, 7% for r²SCAN, 5% for PBEsol, 9% for LDA and 12% for HSE06.", "The free path is searched twice, the second time harder, and the lower sound one is kept. ", "Our DFT code warns that the Berry phases' mesh is coarse, but 2×2×4 k-points changed 15 polarisations by 0.3% at most.", "Another quasi-random arrangement of the dopants changed 48 uniform barriers by 11% on average, and 37 meV per formula unit at most."], "starting_state": {"r²SCAN+rVV10": {"a_b_c_A": [5.25, 5.049, 5.087], "angles_deg": [89.2, 89.3, 89.3], "volume_per_cation_site_A3": 33.7, "by_element": {"Ca": {"coordination": 6.0, "bond_A": 2.293, "bader_charge_e": 1.58}, "Zr": {"coordination": 6.7, "bond_A": 2.137, "bader_charge_e": 2.69}, "O": {"coordination": 3.4, "bond_A": 2.138, "bader_charge_e": -1.35}}, "mean_anion_shifts_from_fluorite_A": {"tetragonal_along_a": 0.344, "polar_along_c": 0.282, "antipolar_along_c": 0.276}, "mean_stress_in_the_plane_GPa": -3.6}, "gap_eV": {"r²SCAN+rVV10": 3.9, "HSE06": 5.04}}, "uniform_reversal": {"by the tetragonal structure": {"motion": "The threefold oxygens go back through their fluorite sites, and the same layers end polar.", "barrier_meV_per_formula_unit": {"r²SCAN+rVV10": 34.7, "r²SCAN": 33.9, "PBEsol": 33.5, "HSE06": 32.3}, "polarisation_uC_per_cm2": {"r²SCAN+rVV10": 50.4, "r²SCAN": 48.7, "PBEsol": 51.1, "LDA": 52.5}, "steepest_slope_as_a_field_there_and_back_MV_per_cm": {"r²SCAN+rVV10": [7.8, 6.0], "r²SCAN": [7.4, 5.7], "PBEsol": [7.6, 6.1], "LDA": [8.1, 7.7]}, "reversed_state's_energy_meV_per_formula_unit": {"r²SCAN+rVV10": 17.3, "r²SCAN": 16.4, "PBEsol": 15.7, "LDA": 16.1}, "r²SCAN+rVV10": {"tetragonal_minimum": "yes", "polarisation_normal_to_the_film_uC_per_cm2": 29.7, "anions'_mean_travel_against_the_cations_A": 0.545, "effective_charge_of_an_anion_over_that_travel_e": -1.98, "images": {"charge_switched_uC_per_cm2": [0.0, 6.7, 13.2, 19.6, 25.6, 37.2, 48.2, 60.0, 70.2, 78.7, 87.1, 94.2, 100.9], "energy_meV_per_formula_unit": [0.0, 5.2, 15.6, 23.8, 26.6, 19.3, 11.6, 19.0, 30.4, 34.7, 30.4, 21.8, 17.3], "largest_force_left_eV_per_A": 0.04}}, "top": {"r²SCAN+rVV10": {"a_b_c_A": [5.236, 5.069, 5.094], "angles_deg": [88.9, 89.4, 89.2], "volume_per_cation_site_A3": 33.79, "by_element": {"Ca": {"coordination": 6.3, "bond_A": 2.287, "bader_charge_e": 1.58}, "Zr": {"coordination": 6.4, "bond_A": 2.132, "bader_charge_e": 2.69}, "O": {"coordination": 3.3, "bond_A": 2.135, "bader_charge_e": -1.35}}, "mean_anion_shifts_from_fluorite_A": {"tetragonal_along_a": 0.293, "polar_along_c": -0.136, "antipolar_along_c": -0.112}, "mean_stress_in_the_plane_GPa": -3.5}, "gap_eV": {"r²SCAN+rVV10": 4.17, "HSE06": 5.29}}}, "with the layers changing roles": {"motion": "The spacer layers turn polar as the polar ones turn into spacers. Halfway is the Pbcn structure, or the tetragonal one where the antipolar shift vanishes.", "barrier_meV_per_formula_unit": {"r²SCAN+rVV10": 42.7, "r²SCAN": 40.3, "PBEsol": 41.9, "HSE06": 39.1}, "polarisation_uC_per_cm2": {"r²SCAN+rVV10": 50.9, "r²SCAN": 48.8, "PBEsol": 51.3, "LDA": 53.2}, "steepest_slope_as_a_field_there_and_back_MV_per_cm": {"r²SCAN+rVV10": [7.9, 6.4], "r²SCAN": [7.4, 5.9], "PBEsol": [8.0, 6.3], "LDA": [10.1, 7.2]}, "reversed_state's_energy_meV_per_formula_unit": {"r²SCAN+rVV10": 23.1, "r²SCAN": 22.0, "PBEsol": 23.1, "LDA": 25.3}, "antipolar_shift_near_halfway_A": {"r²SCAN+rVV10": 0.02, "r²SCAN": 0.02, "PBEsol": 0.02, "LDA": 0.02}, "r²SCAN+rVV10": {"anions'_mean_travel_against_the_cations_A": 0.55, "effective_charge_of_an_anion_over_that_travel_e": -1.98, "images": {"charge_switched_uC_per_cm2": [0.0, 4.3, 8.7, 13.2, 17.7, 22.8, 28.0, 33.9, 40.3, 46.5, 56.4, 62.3, 68.1, 73.7, 79.3, 84.1, 88.7, 93.0, 97.4, 101.8], "energy_meV_per_formula_unit": [0.0, 2.3, 8.0, 15.4, 22.5, 27.5, 29.0, 26.5, 21.3, 16.1, 17.7, 25.7, 34.3, 40.6, 42.7, 40.9, 36.1, 30.1, 25.2, 23.1], "largest_force_left_eV_per_A": 0.07}}, "top": {"r²SCAN+rVV10": {"a_b_c_A": [5.245, 5.072, 5.097], "angles_deg": [88.8, 89.2, 89.1], "volume_per_cation_site_A3": 33.88, "by_element": {"Ca": {"coordination": 6.2, "bond_A": 2.299, "bader_charge_e": 1.58}, "Zr": {"coordination": 6.3, "bond_A": 2.128, "bader_charge_e": 2.69}, "O": {"coordination": 3.2, "bond_A": 2.132, "bader_charge_e": -1.35}}, "mean_anion_shifts_from_fluorite_A": {"tetragonal_along_a": 0.302, "polar_along_c": -0.139, "antipolar_along_c": 0.131}, "mean_stress_in_the_plane_GPa": -3.4}, "gap_eV": {"r²SCAN+rVV10": 4.12, "HSE06": 5.24}}}, "across the cation planes": {"motion": "The threefold oxygens go on through a plane of cations, by the Pbcm structure. That moves charge the opposite way to the other two routes.", "barrier_meV_per_formula_unit": {"r²SCAN+rVV10": 127.3, "r²SCAN": 138.6, "PBEsol": 131.8, "LDA": 130.1, "HSE06": 158.7}, "polarisation_uC_per_cm2": {"r²SCAN+rVV10": 64.3, "r²SCAN": 65.5, "PBEsol": 64.3, "LDA": 64.6}, "steepest_slope_as_a_field_there_and_back_MV_per_cm": {"r²SCAN+rVV10": [14.3, 14.5], "r²SCAN": [15.4, 15.4], "PBEsol": [15.3, 15.2], "LDA": [16.0, 15.4]}, "reversed_state's_energy_meV_per_formula_unit": {"r²SCAN+rVV10": 0.2, "r²SCAN": 0.3, "PBEsol": 0.2, "LDA": 0.0}, "r²SCAN+rVV10": {"polarisation_normal_to_the_film_uC_per_cm2": 37.9, "anions'_mean_travel_against_the_cations_A": 0.687, "effective_charge_of_an_anion_over_that_travel_e": -2.0, "images": {"charge_switched_uC_per_cm2": [0.0, 7.7, 17.8, 31.2, 46.9, 63.9, 81.8, 97.8, 111.1, 121.1, 128.6], "energy_meV_per_formula_unit": [0.0, 6.7, 29.2, 68.2, 109.6, 127.1, 109.7, 69.7, 29.8, 6.7, 0.2], "largest_force_left_eV_per_A": 0.07}}, "top": {"r²SCAN+rVV10": {"a_b_c_A": [5.282, 5.001, 5.014], "angles_deg": [90.6, 89.7, 89.4], "volume_per_cation_site_A3": 33.11, "by_element": {"Ca": {"coordination": 5.3, "bond_A": 2.27, "bader_charge_e": 1.57}, "Zr": {"coordination": 6.0, "bond_A": 2.12, "bader_charge_e": 2.67}, "O": {"coordination": 3.0, "bond_A": 2.109, "bader_charge_e": -1.34}}, "mean_anion_shifts_from_fluorite_A": {"tetragonal_along_a": 0.361, "polar_along_c": 0.614, "antipolar_along_c": 0.613}, "mean_stress_in_the_plane_GPa": -1.9}, "gap_eV": {"r²SCAN+rVV10": 3.66, "HSE06": 4.75}}}}, "easiest_uniform_route": {"r²SCAN+rVV10": "by the tetragonal structure", "r²SCAN": "by the tetragonal structure", "PBEsol": "by the tetragonal structure", "HSE06": "by the tetragonal structure"}, "lowest_free_path_found": {"search": "PET-MAD relaxed 14 paths, towards 3 reversed states. The one that was kept, by its r²SCAN+rVV10 top, began as the route by the tetragonal structure, taken as a moving front. It has 2 high summits in PET-MAD, of which r²SCAN+rVV10 refined 1.", "barrier_meV_per_formula_unit": {"r²SCAN+rVV10": 27.6, "r²SCAN": 27.4, "PBEsol": 26.5, "LDA": 22.5, "HSE06": 26.3}, "r²SCAN+rVV10": {"barrier_eV_per_cell": 0.88, "barrier_over_the_lowest_uniform_one": 0.8, "rows_of_oxygen_at_the_top": {"under a fifth of the way": 0, "on their way": 4, "over four fifths of the way": 4}}, "top": {"r²SCAN+rVV10": {"a_b_c_A": [5.227, 5.072, 5.092], "angles_deg": [88.9, 89.5, 89.3], "volume_per_cation_site_A3": 33.74, "by_element": {"Ca": {"coordination": 6.5, "bond_A": 2.307, "bader_charge_e": 1.58}, "Zr": {"coordination": 6.5, "bond_A": 2.136, "bader_charge_e": 2.69}, "O": {"coordination": 3.3, "bond_A": 2.139, "bader_charge_e": -1.35}}, "mean_anion_shifts_from_fluorite_A": {"tetragonal_along_a": 0.292, "polar_along_c": -0.14, "antipolar_along_c": -0.113}, "mean_stress_in_the_plane_GPa": -3.3}, "gap_eV": {"r²SCAN+rVV10": 4.29, "HSE06": 5.42}}}, "changes": {"from": "ZrO2 with Ca on 3.12% of the cation sites and compensating vacancies on 1.56% of the O sites, as a (111) film at 0% biaxial strain", "the barrier to uniform reversal by the tetragonal structure, in meV per formula unit": {"r²SCAN+rVV10": 2.2, "r²SCAN": 2.1, "PBEsol": 1.7, "HSE06": 1.4, "methods_agree_on_the_sign": "too close to tell"}, "the barrier to uniform reversal with the layers changing roles, in meV per formula unit": {"r²SCAN+rVV10": 0.9, "r²SCAN": -0.1, "PBEsol": 0.4, "HSE06": -0.8, "methods_agree_on_the_sign": "too close to tell"}, "the barrier to uniform reversal across the cation planes, in meV per formula unit": {"r²SCAN+rVV10": -6.1, "r²SCAN": -5.4, "PBEsol": -4.9, "LDA": -6.5, "HSE06": -4.5, "methods_agree_on_the_sign": "yes"}, "the barrier on the lowest free path found, in meV per formula unit": {"r²SCAN+rVV10": 0.4, "r²SCAN": -0.3, "PBEsol": -0.3, "LDA": 1.4, "HSE06": -0.9, "methods_agree_on_the_sign": "too close to tell"}, "the polarisation that reverses by the tetragonal structure, in μC/cm²": {"r²SCAN+rVV10": 1.9, "r²SCAN": 1.9, "PBEsol": 1.7, "methods_agree_on_the_sign": "yes"}, "the polarisation that reverses across the cation planes, in μC/cm²": {"r²SCAN+rVV10": -1.0, "r²SCAN": -1.1, "PBEsol": -0.9, "LDA": -0.8, "methods_agree_on_the_sign": "yes"}}, "r²SCAN+rVV10_structure_at_the_top_by_the_tetragonal_structure": {"cell_A": [[10.471, 0.109, 0.085], [0.03, 10.137, 0.085], [0.03, 0.109, 10.188]], "fractional_positions": {"Ca": "0.9963 0.0059 0.0277", "Zr": "0.9932 0.0056 0.5292; 0.0052 0.2388 0.2742; 0.0097 0.2440 0.7795; 0.9915 0.5071 0.0281; 0.9942 0.4946 0.5165; 0.0060 0.7487 0.2768; 0.0212 0.7323 0.7608; 0.2556 0.0040 0.2746; 0.2617 0.0115 0.7843; 0.2392 0.2481 0.0281; 0.2409 0.2481 0.5285; 0.2552 0.5067 0.2795; 0.2674 0.5099 0.7834; 0.2348 0.7495 0.0305; 0.2494 0.7552 0.5251; 0.4916 0.0065 0.0285; 0.4892 0.0069 0.5272; 0.5040 0.2439 0.2761; 0.5090 0.2529 0.7774; 0.4885 0.5096 0.0329; 0.4894 0.5017 0.5230; 0.5073 0.7441 0.2831; 0.5157 0.7472 0.7780; 0.7579 0.0044 0.2760; 0.7460 0.0153 0.7675; 0.7414 0.2425 0.0276; 0.7451 0.2548 0.5227; 0.7578 0.5041 0.2787; 0.7652 0.5096 0.7802; 0.7385 0.7436 0.0372; 0.7523 0.7527 0.5292", "O": "0.1441 0.1223 0.1554; 0.1048 0.1164 0.4009; 0.1445 0.1105 0.6470; 0.1192 0.1267 0.8950; 0.0784 0.3572 0.1248; 0.1559 0.3649 0.3808; 0.0827 0.3531 0.6248; 0.1704 0.3649 0.8751; 0.1393 0.6091 0.1466; 0.1063 0.6187 0.3987; 0.1527 0.6176 0.6501; 0.1150 0.6162 0.8992; 0.0967 0.8525 0.1383; 0.1624 0.8622 0.3781; 0.0919 0.8555 0.6190; 0.1470 0.8655 0.8744; 0.3921 0.1382 0.1494; 0.3529 0.1333 0.3992; 0.3940 0.1399 0.6502; 0.3612 0.1426 0.9009; 0.3300 0.3991 0.1223; 0.4087 0.3899 0.3752; 0.3322 0.3959 0.6249; 0.4240 0.4034 0.8736; 0.3882 0.6420 0.1520; 0.3557 0.6329 0.3991; 0.4054 0.6394 0.6484; 0.3622 0.6453 0.8999; 0.3343 0.8997 0.1184; 0.4101 0.8878 0.3821; 0.3386 0.8956 0.6290; 0.4211 0.8994 0.8713; 0.6387 0.1092 0.1458; 0.6044 0.1154 0.3957; 0.6408 0.1271 0.6436; 0.6056 0.1191 0.8964; 0.5805 0.3538 0.1226; 0.6562 0.3618 0.3764; 0.5866 0.3677 0.6282; 0.6738 0.3574 0.8710; 0.6354 0.6115 0.1564; 0.6081 0.6181 0.4062; 0.6555 0.6300 0.6568; 0.6131 0.6176 0.9054; 0.5823 0.8555 0.1296; 0.6614 0.8603 0.3823; 0.5984 0.8763 0.6373; 0.6821 0.8651 0.8845; 0.8800 0.1461 0.1574; 0.8542 0.1268 0.4047; 0.8931 0.1355 0.6488; 0.8555 0.1256 0.8934; 0.8259 0.4025 0.1142; 0.9052 0.3827 0.3755; 0.8325 0.3954 0.6230; 0.9226 0.4010 0.8700; 0.8907 0.6339 0.1532; 0.8541 0.6291 0.4017; 0.9049 0.6265 0.6446; 0.8665 0.6571 0.8964; 0.8354 0.8851 0.1296; 0.9077 0.8838 0.3890; 0.8529 0.8810 0.6554"}}, "run_times": ["tighter r²SCAN+rVV10 relaxations of the phases in our DFT code, 5 runs (95 atoms): 60 to 123 s each on 8 vCPUs (AMD EPYC, Intel Xeon).", "one route's r²SCAN+rVV10 relaxations and elastic bands in our DFT code, with starts and steps from PET-MAD, 3 runs (95 atoms): 727 to 1,277 s each on 8 vCPUs (AMD EPYC, Intel Xeon).", "a search for paths with PET-MAD, and its r²SCAN+rVV10 saddles in our DFT code, 2 runs (95 atoms): 1,232 to 1,497 s each on 16 vCPUs (Intel Xeon).", "r²SCAN+rVV10 single points in our DFT code, with a search for lower electronic states and Bader charges (95 atoms): 2,475 s on 8 vCPUs (Intel Xeon).", "the phases, bands and saddle relaxed again in r²SCAN, in our DFT code, with steps from PET-MAD (95 atoms): 3,495 s on 8 vCPUs (Intel Xeon).", "tighter r²SCAN relaxations of the phases in our DFT code (95 atoms): 404 s on 8 vCPUs (Intel Xeon).", "r²SCAN single points in our DFT code, with a search for lower electronic states (95 atoms): 824 s on 8 vCPUs (Intel Xeon).", "the phases, bands and saddle relaxed again in PBEsol, in our DFT code, with steps from PET-MAD (95 atoms): 1,128 s on 8 vCPUs (Intel Xeon).", "tighter PBEsol relaxations of the phases in our DFT code (95 atoms): 119 s on 8 vCPUs (Intel Xeon).", "PBEsol single points in our DFT code, with a search for lower electronic states (95 atoms): 139 s on 8 vCPUs (Intel Xeon).", "the phases, bands and saddle relaxed again in LDA, in our DFT code, with steps from PET-MAD (95 atoms): 3,031 s on 8 vCPUs (Intel Xeon).", "tighter LDA relaxations of the phases in our DFT code (95 atoms): 114 s on 8 vCPUs (AMD EPYC).", "LDA single points in our DFT code, with a search for lower electronic states (95 atoms): 142 s on 8 vCPUs (Intel Xeon).", "HSE06 single points in our DFT code, with a search for lower electronic states (95 atoms): 3,265 s on 16 vCPUs (Intel Xeon).", "r²SCAN+rVV10 single points in our DFT code, with a search for lower electronic states and Berry phases (95 atoms): 3,126 s on 8 vCPUs (Intel Xeon).", "r²SCAN single points in our DFT code, with a search for lower electronic states and Berry phases (95 atoms): 2,656 s on 8 vCPUs (Intel Xeon).", "PBEsol single points in our DFT code, with a search for lower electronic states and Berry phases (95 atoms): 390 s on 8 vCPUs (AMD EPYC).", "LDA single points in our DFT code, with a search for lower electronic states and Berry phases (95 atoms): 612 s on 8 vCPUs (Intel Xeon)."]}